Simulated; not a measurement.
{"formula": "La3Al2", "space_group": "P4/mbm", "property": "relaxed structure and formation energy", "method": {"name": "r²SCAN", "program": "dft", "known_error": "On alloys and other crystals with few anions or none in our tests, it missed measured formation enthalpies by 0.05 eV per atom and volumes by 1.5% on average. Its competing phases and elements may have used any of our builds. Put on one zero, their energies agreed within 0.13 meV per atom in nine of ten, but about one magnetic run in fifty ended in another state."}, "notes": ["The hull is built from a list of measured and predicted phases of these elements, in the same method. Most of those were relaxed by a learned potential and then loosely by DFT, which in a few left the potential's cell as it was.", "The states at the Fermi level are averaged over about 0.1 eV.", "A label such as La1 counts that element's sites, in the structure's order.", "The formation energy is relative to double hcp La and fcc Al."], "values": {"formation_energy_eV_per_atom": -0.309, "energy_above_hull_meV_per_atom": 75, "cohesive_energy_eV_per_atom": 4.1, "band_gap_eV": 0.0, "states_at_fermi_level_per_eV_per_atom": 0.97, "unenhanced_sommerfeld_coefficient_mJ_per_K2_per_mol_of_atoms": 2.28, "density_g_per_cm3": 4.95, "volume_Å3_per_atom": 31.56, "magnetic_order": "none", "dimensions_of_bonding": 3, "is_polar": false, "nearest_neighbours_Å": {"Al–Al": 2.63, "La–Al": 3.27}, "neighbours": {"La1": "4 Al at 3.27 Å and 8 La at 3.84 Å [cuboctahedron]", "La2": "6 Al (4 at 3.38 and 2 at 3.41 Å) and 5 La (4 at 3.84 and 1 at 4.01 Å)", "Al": "1 Al at 2.63 Å and 8 La (2 at 3.27, 4 at 3.38 and 2 at 3.41 Å)"}, "lowest_mixture_of_other_formulas": [{"formula": "LaAl", "space_group": "Cmcm", "share_of_atoms": 0.6, "formation_energy_eV_per_atom": -0.466, "structure_is_from": "the Materials Project"}, {"formula": "La3Al", "space_group": "P6_3/mmc", "share_of_atoms": 0.4, "formation_energy_eV_per_atom": -0.259, "structure_is_from": "the Materials Project"}], "energy_above_that_mixture_meV_per_atom": 75}, "structure": {"cell": {"a": 8.14, "c": 4.762}, "sites": [["La", "2a", 0, 0, 0], ["La", "4h", 0.174, 0.674, 0.5], ["Al", "4g", 0.3856, 0.8856, 0]], "relaxed_in": "r²SCAN", "before_relaxation": {"source": "a calculated one from the Alexandria database", "space_group": "P4/mbm", "cell": {"a": 8.097, "c": 4.732}, "sites": [["La", "2a", 0, 0, 0], ["La", "4h", 0.1732, 0.6732, 0.5], ["Al", "4g", 0.3839, 0.8839, 0]]}}, "notes_on_the_results": {"notes": ["DFT reaches this structure both by itself and after a learned potential has taken the relaxation's first steps. No distortion of lower symmetry was looked for, except any that an order of spins or orbitals brings, so the crystal may be unstable against one.", "Another structure of this formula, one from Alexandria in space group Immm, lies 65 meV per atom below the crystal. That structure has a formation energy of −0.373 eV per atom and 29.2 Å³ per atom, and is listed with 5 atoms in its primitive cell. On its own mesh of k-points, that structure's gap is zero in r²SCAN.", "No lower state came from starting with parallel or opposed spins."]}, "run_times": {"relaxation_and_ground_state": ["The learned potential PET-MAD, first guess at the structure, which DFT may not use (10 atoms): 17 s on 4 vCPUs (AMD EPYC).", "r²SCAN single point, 9 runs (10 atoms): from 9 s (90 k-points, light settings) to 42 s (32 k-points, spin-polarised) on 4 vCPUs (Intel Xeon), summing to 3.3 min.", "r²SCAN single point, 5 runs (spin-polarised, light settings): from 10 s to 77 s (both of those: 10 atoms, 90 k-points) on 16 vCPUs (Intel Xeon), summing to 3.0 min.", "r²SCAN relaxation, 2 runs (10 atoms): 8 s (128 k-points, 3 steps) and 15 s (126 k-points, 9 steps) on 16 vCPUs (Intel Xeon).", "r²SCAN relaxation (10 atoms, 48 k-points, 4 steps): 20 s on 4 vCPUs (Intel Xeon).", "r²SCAN single point with band energies (10 atoms, 144 k-points, bands at 93 k-points): 13 s on 16 vCPUs (Intel Xeon).", "Together these used 73 vCPU-minutes."]}}